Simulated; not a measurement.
{"formula": "C12H34Cl2N4O2P2Pt", "space_group": "P-1", "property": "band gap under pressure", "method": {"name": "r²SCAN+rVV10, from cells of slightly less and more volume with the shape and atoms relaxed, at 0 K", "program": "dft", "known_error": "In our tests of r²SCAN on nine mostly stiff crystals without moments, the gap's dE/d ln V was on average 1.0 eV from the measured one and its dE/dP 7 meV per GPa, though a soft crystal's error per GPa can be many times that."}, "notes": ["Its molecules, chains or layers are only weakly bound to one another, so the modulus, and any slope per GPa, is rough.", "The slopes leave out spin–orbit coupling, which can change them.", "The remaining notes are on the crystal's structure and ground state.", "In a crystal of molecules, the gap in r²SCAN+rVV10 was typically 35 to 45% narrower than by G₀W₀ in our tests."], "values": {"gap_slope_with_pressure_meV_per_GPa": -150, "gap_slope_with_log_volume_eV": 1.82, "least_direct_gap_slope_with_log_volume_eV": 1.7, "hydrostatic_bulk_modulus_GPa": 12.1}, "structure": {"cell": {"a": 8.007, "b": 8.379, "c": 9.493, "alpha": 109.66, "beta": 107.46, "gamma": 105.07}, "sites": [["N", "2i", 0.3373, 0.3624, 0.1969], ["N", "2i", 0.3975, 0.1603, 0.0283], ["H", "2i", 0.0142, 0.2434, 0.652], ["H", "2i", -0.0053, 0.3643, 0.3373], ["H", "2i", 0.1639, 0.1363, 0.7245], ["H", "2i", 0.1333, 0.5729, 0.4348], ["H", "2i", 0.1666, 0.6627, 0.0646], ["H", "2i", 0.1697, 0.3439, 0.8669], ["H", "2i", 0.1866, 0.2064, 0.4431], ["H", "2i", 0.2833, 0.7475, 0.2832], ["H", "2i", 0.2634, 0.4082, 0.2616], ["H", "2i", 0.295, 0.0648, 0.5047], ["H", "2i", 0.3034, 0.683, 0.8666], ["H", "2i", 0.3791, 0.8712, 0.1852], ["H", "2i", 0.3601, 0.0486, 0.9205], ["H", "2i", 0.3921, 0.1939, 0.4105], ["H", "2i", 0.3692, 0.5297, 0.6437], ["H", "2i", 0.4312, 0.3997, 0.7497], ["H", "2i", 0.4477, 0.6172, 1.0008], ["Pt", "1a", 0, 0, 0], ["C", "2i", 0.0792, 0.2145, 0.7543], ["C", "2i", 0.2479, 0.7869, 0.1828], ["C", "2i", 0.2667, 0.1884, 0.0821], ["C", "2i", 0.2611, 0.117, 0.4132], ["C", "2i", 0.4373, 0.6661, 0.9061], ["C", "2i", 0.4609, 0.5389, 0.7605], ["P", "2i", 0.1066, 0.9222, 0.2123], ["O", "2i", 0.0921, 0.46, 0.3343], ["Cl", "2i", 0.2352, 0.8341, 0.6494]], "relaxed_in": "r²SCAN+rVV10", "starting_structure": "a measured one from the Crystallography Open Database"}, "ground_state": {"method": "r²SCAN+rVV10", "program": "dft", "energy_above_hull_meV_per_atom": 125, "band_gap_eV": 4.46, "band_gap_with_spin_orbit_eV": 4.37, "magnetic_order": "none"}, "notes_on_the_results": {"notes": ["With 2% less and more volume (steps of 0.02 in ln V), and the shape and atoms relaxed, the pressure changes by +0.26 and −0.22 GPa, which is a bulk modulus of 12.1 GPa. Each 1% of volume changes a by 0.58%, b by 0.41% and c by 0.10%, and the angles too.", "The r²SCAN+rVV10 gap changes by −37 meV when squeezed and by +35 meV when stretched, so dE/d ln V is 1.82 eV and dE/dP is −150.2 meV per GPa.", "The least direct gap changes by −35 meV when squeezed and by +33 meV when stretched, so its dE/d ln V is 1.70 eV and its dE/dP is −140.2 meV per GPa.", "The remaining notes are on the crystal's structure and ground state.", "Its volume ends 5% smaller than in the measured structure from which it began. The calculation leaves out thermal and zero-point expansion."]}, "run_times": {"this_property": ["r²SCAN+rVV10 relaxation in a fixed cell, 11 runs (57 atoms, 80 k-points): from 31 s (1 step) to 2.1 min (7 steps) on 16 vCPUs (Intel Xeon), summing to 14 min.", "r²SCAN+rVV10 single point with band energies, 3 runs (57 atoms, 3×3×3 k-mesh): from 17 s (bands at 68 k-points) to 28 s (bands at 83 k-points) on 16 vCPUs (Intel Xeon), summing to 69 s.", "Together these used 3.9 vCPU-hours."]}}